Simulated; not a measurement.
{"formula": "SbAsO3", "space_group": "P2_1/c", "property": "point defect", "of": {"defect": "F on O's site", "site": ["O", "4e", 0.0162, 0.5935, 0.6658]}, "method": {"name": "r²SCAN+rVV10 supercell at one k-point, searched from several starting structures in PBEsol, corrected for its size, and set against HSE06's band edges", "program": "VASP 6.6.1, with our DFT code for the band edges and the permittivity, and pydefect 0.10.1 for the correction", "known_error": "Twenty donors' levels were 0.15 eV from measured ones on average, but the seven deeper than 0.1 eV were 0.4 off and the worst 1.4; formation energies were 0.5 eV off for Schottky and Frenkel pairs, nearly all in halides, and a like calculation of neutral oxygen vacancies was 0.8 eV off."}, "notes": ["Charges from +1 to −1 were calculated, in a supercell of 80 atoms whose images lie 10.2 Å apart. There, at one mean-value k-point, away from Γ, VASP relaxed 14 defect structures with PBEsol, and then, with r²SCAN+rVV10, the best at each charge that the defect held. A relaxation stops, often at its first step in the second functional, once it is predicted to gain under 4 meV more in the first or 8 meV in the second, and that gain is counted. One that runs out of steps may have up to 50 meV left. The size correction (after Kumagai and Oba) uses a static permittivity of 7.3 to 11.3 by axis. Of three sites it is on the one that is lowest at a charge of +1, by 0.02 and 0.04 eV in PBEsol. Its other charges were started only there, and on another site its levels may differ.", "The remaining notes are on the crystal's structure and ground state.", "The gap in r²SCAN+rVV10 is typically 20 to 30% too narrow, by our tests."], "caution": "Some of these results are doubtful; see the notes after them.", "values": {"host_band_gap_eV": 4.5, "stable_charges": [1, -1], "transition_levels": [{"charges": "+1/-1", "above_valence_band_eV": 2.83, "below_conduction_band_eV": 1.67}], "formation_energy_with_fermi_level_at_valence_band_top_eV": {"+1": -1.38, "0": 1.72, "-1": 4.27}, "formation_energy_with_fermi_level_in_mid_gap_eV": 0.87, "growth_for_these_energies": {"favours_the_defect": "most", "chemical_potentials_from_elements_at_0_K_eV": {"F": -3.22, "O": -2.17}, "in_equilibrium_with": ["elemental As", "solid As₂O₃ from the Materials Project", "solid Sb₃O₂F₅ from the Materials Project"]}, "capture_of_a_carrier": {"charge_before": -1, "captures": "hole", "zero_phonon_line_eV": 2.55, "relaxation_energy_eV": 1.33, "mean_phonon_energy_meV": 33, "huang_rhys_factor": null, "classical_barrier_to_nonradiative_capture_eV": 0.28, "emission_peak_if_radiative_eV": 1.22, "emission_width_at_300_K_eV": 0.66}}, "structure": {"cell": {"a": 4.553, "b": 13, "c": 6.735, "beta": 127.26}, "sites": [["Sb", "4e", 0.1846, 0.1444, 0.1772], ["As", "4e", 0.2801, 0.094, 0.7442], ["O", "4e", 0.0162, 0.5935, 0.6658], ["O", "4e", 0.1369, 0.2102, 0.5687], ["O", "4e", 0.3452, 0.6396, 0.4526]], "relaxed_in": "r²SCAN+rVV10", "starting_structure": "a measured one from the Crystallography Open Database"}, "ground_state": {"method": "r²SCAN+rVV10", "program": "our DFT code", "energy_above_hull_meV_per_atom": 0, "magnetic_order": "none"}, "notes_on_the_results": {"notes": ["Aligned by the mean electrostatic potential, HSE06's valence-band top lies 0.44 eV below r²SCAN+rVV10's, and its conduction-band bottom 0.31 eV above r²SCAN+rVV10's, whose gap is 3.76 eV with the supercell's settings. These values leave out spin–orbit coupling, which narrows the ground state's gap by 0.03 eV. Unless it is said below, a deep level stays put while those edges move, so its depth changes by that edge's shift.", "The level (+1/−1) takes more than one electron at once (negative U), and there the charge 0 lies 0.27 eV higher.", "At a charge of +1, it has 1 As at 1.88 Å and 1 Sb at 2.47 Å, where O had 1 As at 1.78 Å and 1 Sb at 2.01 Å. At a charge of −1, it has 1 Sb at 2.11 Å, where O had 1 As at 1.78 Å and 1 Sb at 2.01 Å (of which 1 Sb is now 2.67 Å away and 1 As is now 2.63 Å away), and lies 1.4 Å off the site.", "At a charge of −1 the defect can capture a hole from the valence-band top, which frees 2.55 eV. The atoms then move, by 12.9 amu^½ Å in mass-weighted distance, and give 1.33 eV to phonons, so the emission peaks at 1.22 eV. Of that relaxation, 0.20 eV is the correction for the cell's size, mostly for the ions' polarisation beyond it. The motion and its forces are only those within the cell. By the forces that set off that motion, the phonons' mean energy is 33 meV, and so the Huang–Rhys factor is 40. That makes the band 0.50 eV wide at half its height in the cold, and 0.66 eV at 300 K. The two states' parabolas cross 0.28 eV up, which is the classical barrier to capture without light. Any error in HSE06's gap passes into these energies. This capture is at the level (0/−1), 2.55 eV above the valence-band top and 1.95 eV below the conduction-band bottom. That isn't among the levels above, since the state at a charge of 0 misses being stable by 0.27 eV where it comes nearest. In that state, with one unpaired electron and 67% of the atoms' spin on one As, it has 1 Sb at 2.00 Å, where O had 1 As at 1.78 Å and 1 Sb at 2.01 Å (of which 1 As is now 2.56 Å away), and lies 0.4 Å off the site. Stiff modes rule the phonons' mean energy, and far softer ones the atoms' motion, so that Huang–Rhys factor can't be trusted. The hole is taken from its band's edge, though by this method it first traps itself in this crystal, by 0.41 eV, which would lower the zero-phonon line by as much. In our tests in GaN, this method's emission peaks were 0.15 to 0.9 eV too low.", "F₂ and O₂ are taken as no richer than at 1000 K and 1 bar, and all else is at 0 K. With the Fermi level less than 1.38 eV above the valence-band top, or less than 0.23 eV below the conduction-band bottom, its energy is below zero, so it would form until it had pushed the Fermi level back.", "Only the nearest neighbours are listed, so longer bonds may be left out. HSE06 often makes so wide a gap too narrow, by a few tenths of an eV or, in the widest, by over 2 eV, so levels may lie further from one edge or both than is given, and one just inside the true gap may be missed. The edges' error also passes into the formation energies of charged states, and of those with a shallow or localised carrier."]}, "run_times": {"this_property": ["Our DFT code, r²SCAN single point (20 atoms, 30 k-points): 13 s on 4 vCPUs (AMD EPYC).", "Our DFT code, r²SCAN single point (20 atoms, 112 k-points): 9 s on 16 vCPUs (AMD EPYC).", "Our DFT code, r²SCAN single point with band energies, 2 runs (20 atoms, 30 k-points): 9 s (bands at 48 k-points) and 10 s (bands at 83 k-points) on 16 vCPUs (AMD EPYC).", "Our DFT code, r²SCAN single point with band energies, 2 runs (20 atoms): 17 s (30 k-points, bands at 20 k-points) and 18 s (72 k-points, bands at 4 k-points) on 4 vCPUs (AMD EPYC).", "Our DFT code, HSE06 single point with band energies (20 atoms, 16 k-points, bands at 3 k-points): 73 s on 16 vCPUs (AMD EPYC).", "Our DFT code, r²SCAN DFPT Γ-point phonons, permittivity and Born charges with their ground state (20 atoms, 30 k-points, further k-points of its own for the field's response): 62 s on 16 vCPUs (AMD EPYC).", "pydefect, finite-size charge corrections, 14 runs: 2 to 3 s each on 4 vCPUs (AMD EPYC), summing to 29 s.", "Its runs, timed or not, include those on the perfect crystal, and any on an element, but not those behind its hull of competing phases."]}}